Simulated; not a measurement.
{"material": "amorphous SiO₂/largely crystalline HfO₂ with an oxide layer of 50% Ca and 50% Dy", "family": "dipole layers between amorphous silica and largely crystalline hafnia", "design": {"dopant": "Ca", "codopant": "Dy", "share": 50}, "added_cations_1e14_per_cm2": {"Ca": 3.63, "Dy": 3.63}, "method": "Learned potentials made this structure. NEP89 quenched the two films, and PET-MAD relaxed them, and then, with every mass set to 25 u, melted the middle of the stack at 5000 K, held it at 3200 K for 4.5 ps, cooled it to 1400 K in 9 ps and then to 100 K, and relaxed it. r²SCAN in our DFT code at 500 eV (PAW, Γ point, dipole correction) then relaxed it for up to 12 steps, towards 0.12 eV/Å. Atoms tagged 0 stayed where the potentials put them, and those tagged 2 moved as one body. The undoped stacks' and crystalline oxides' values were calculated beforehand in our DFT code, with the same PAW files. A threshold shift is the vacuum step of a blank, which is the same stack with a layer of HfO₂, less this stack's. The learned potential is poor for open 4f shells, so it melted Y in place of Dy, and only the DFT relaxation tells the two apart. There Dy is trivalent, with its 4f electrons held in the core, so their levels are left out of the gap.", "check_against_measurements": "This method missed its check: for six elements, differences between mean shifts were 0.32 V off, where 0.25 was allowed and predicting no change gives 0.44. That supports a large change's direction, and not its size. The other quantities are unchecked. No measured shift was compared for Ca. Measured with Dy alone, in other stacks: about −0.25 V from a 1 nm cap, of which an unknown share reached the interface (Van Elshocht et al., Journal of Vacuum Science and Technology B 27, 209, 2009).", "limits": "There is no silicon channel, gate metal or fixed charge, and the layer was put at the interface by hand. The potentials have no explicit long-range electrostatics. PET-MAD's energies favour large dipoles more than r²SCAN's do, so it probably exaggerates differences between layers. The slab's free faces can set its gap. The melt's height is fixed by an assumed volume for each oxide, which the added thickness mostly repeats.", "note": "This is one small glass. Its step scatters from glass to glass by 0.6 to 1.2 V, depending on the layer, so only the mean of many is a prediction. A state's shares are as our DFT code divides it among the atoms, and another division would give other shares.", "caution": "Some of these results are doubtful; see the notes after them.", "zero_of_the_shifts": "The blank only adds HfO₂ to HfO₂, which should shift nothing, yet its vacuum step lies 0.26 ± 0.05 V from that of the stack with no layer, for an unknown cause. So the zero of these shifts is unsure by about that much, and those from the blank were mostly more negative than the measured ones.", "threshold_shift_of_all_cells_V": {"mean": -0.68, "standard_error": 0.082, "cells": 128, "mean_from_the_stack_with_no_layer": -0.415}, "r2SCAN": {"vacuum_step_hafnia_less_silica_eV": -0.301, "slab_gap_eV": 3.814, "highest_filled_state_shares": {"Si": 0.0, "O": 0.95, "Hf": 0.03, "Dy": 0.02, "Ca": 0.0}, "lowest_empty_state_shares": {"Si": 0.12, "O": 0.64, "Hf": 0.07, "Dy": 0.05, "Ca": 0.12}, "threshold_shift_V": -1.092, "largest_force_left_eV_per_angstrom": 0.043, "dopants": {"Ca": {"effective_coordination_number": 4.34, "oxygen_bond_angstrom": 2.334, "share_of_its_oxygens_on_Si": 0.44, "share_of_its_oxygens_on_Hf": 0.5}, "Dy": {"effective_coordination_number": 5.23, "oxygen_bond_angstrom": 2.267, "share_of_its_oxygens_on_Si": 0.15, "share_of_its_oxygens_on_Hf": 0.8}}, "Si_O_Si_bridges": 46, "oxygens_on_one_Si": 4, "O_O_bonds": 0}, "structure_from_the_learned_potentials": {"cell_angstrom": [10.5, 10.5, 29.0], "elements": "Si O O O O O O O O O Si Si O Si O O O O O Si O O Si Si Si O O Si O O O O O Si Si Si Si O O O Si O Si O O Si O Si O O O O O O O Si Si O O Si O Si Si O O Si O O O O O Si Hf Hf O Hf Hf O O O Hf O Hf O O O O O O O O O O O Hf Hf O O O O O O O O O O O Hf O O O Hf O Hf Hf O Hf O O Hf O Hf Hf O O Hf O O Hf O O Hf Hf O Hf O O O Hf O Hf O O Hf Dy Ca O O O O O O O O Ca Dy O Ca Dy Dy Ca O", "tags": "010010000000111110100001100110100011110101010110101010110010011000011110111212122212222222211122112221121221121212111212122211122111212111121221111111111111111111", "positions_angstrom": [[1.001, 0.464, 6.298], [0.962, 9.034, 9.842], [0.733, 9.462, 5.671], [10.414, 1.648, 5.956], [3.197, 8.045, 11.274], [9.079, 9.995, 8.635], [3.467, 5.588, 7.51], [7.79, 6.24, 5.31], [2.524, 7.428, 5.684], [0.857, 7.606, 7.622], [3.625, 1.691, 6.761], [9.263, 5.832, 5.892], [8.508, 3.313, 12.218], [4.725, 8.391, 10.742], [7.521, 0.544, 12.159], [6.144, 2.651, 12.428], [7.134, 5.676, 12.28], [1.061, 4.887, 7.859], [1.663, 10.132, 12.091], [0.24, 6.236, 8.252], [2.949, 3.075, 7.248], [9.174, 3.035, 7.989], [0.988, 7.881, 6.02], [8.22, 4.839, 11.531], [2.577, 3.647, 11.103], [4.939, 6.402, 5.361], [7.831, 2.153, 5.931], [0.931, 1.134, 11.688], [0.297, 6.292, 9.841], [4.55, 7.909, 7.442], [4.841, 1.579, 10.472], [6.599, 3.22, 7.989], [0.977, 0.293, 7.903], [2.572, 4.368, 8.122], [7.508, 2.084, 11.705], [0.096, 10.273, 9.17], [0.591, 6.02, 11.383], [7.658, 9.066, 10.522], [10.41, 6.859, 5.3], [7.894, 8.781, 13.37], [3.802, 6.824, 6.476], [7.676, 2.225, 10.108], [9.294, 2.764, 6.366], [8.127, 4.706, 9.902], [5.089, 1.95, 6.094], [7.209, 9.41, 12.073], [2.975, 4.199, 9.654], [7.906, 3.385, 8.966], [1.982, 2.158, 10.946], [3.947, 0.714, 7.995], [5.618, 8.9, 12.015], [9.305, 6.053, 7.516], [10.43, 0.778, 10.439], [6.349, 5.993, 7.471], [1.575, 4.783, 11.723], [4.645, 2.03, 12.058], [7.565, 9.588, 8.965], [6.233, 4.165, 5.535], [0.865, 7.504, 12.019], [6.339, 5.727, 5.865], [6.504, 0.295, 8.74], [4.95, 0.516, 9.241], [1.7, 8.723, 11.242], [2.498, 0.951, 5.85], [7.126, 8.416, 7.946], [6.422, 2.822, 6.402], [9.533, 4.225, 5.64], [9.673, 5.509, 11.991], [5.474, 7.288, 9.784], [9.574, 7.361, 15.98], [4.397, 9.633, 9.802], [5.906, 7.376, 8.177], [1.91, 5.236, 19.274], [5.343, 3.363, 18.99], [3.391, 9.802, 20.015], [8.835, 7.055, 23.272], [5.322, 10.094, 19.027], [1.831, 8.309, 21.687], [3.55, 4.114, 20.024], [1.834, 0.334, 21.882], [3.584, 9.721, 22.171], [5.334, 8.309, 21.689], [8.762, 3.916, 19.375], [0.087, 5.905, 23.695], [3.584, 3.098, 23.642], [8.834, 5.582, 21.885], [0.084, 8.345, 23.644], [5.332, 3.058, 21.686], [7.08, 3.097, 23.641], [7.083, 8.347, 23.647], [3.585, 0.658, 23.696], [6.5, 0.002, 17.444], [3.266, 6.769, 19.87], [3.666, 7.999, 15.493], [3.584, 4.47, 22.171], [0.084, 9.72, 22.173], [1.022, 9.375, 15.224], [1.54, 8.404, 17.664], [0.085, 3.097, 23.64], [7.083, 0.658, 23.7], [1.834, 3.06, 21.686], [5.009, 8.155, 18.344], [8.799, 5.977, 18.595], [3.585, 5.907, 23.698], [7.195, 7.494, 19.895], [8.833, 8.309, 21.689], [5.336, 0.334, 21.881], [8.169, 0.7, 18.533], [6.777, 6.91, 16.172], [5.333, 5.584, 21.882], [0.169, 9.389, 20.074], [7.084, 9.72, 22.175], [1.389, 0.761, 17.819], [1.836, 7.054, 23.269], [5.46, 6.672, 19.798], [0.13, 4.381, 20.083], [4.785, 6.738, 16.607], [8.833, 0.333, 21.886], [0.33, 1.865, 12.935], [5.335, 1.805, 23.269], [8.999, 9.133, 18.04], [8.834, 1.805, 23.271], [5.334, 7.055, 23.271], [7.082, 5.908, 23.695], [1.048, 2.942, 15.571], [0.148, 2.423, 17.288], [7.063, 10.229, 20.002], [0.085, 0.658, 23.696], [1.835, 1.807, 23.269], [9.685, 1.988, 19.127], [5.315, 5.467, 18.222], [1.954, 8.349, 19.604], [7.083, 4.471, 22.171], [4.508, 5.237, 15.309], [0.085, 4.47, 22.17], [4.108, 1.001, 13.115], [6.905, 4.612, 20.089], [9.266, 3.929, 17.318], [9.159, 7.773, 19.592], [1.837, 5.585, 21.879], [8.496, 5.843, 16.595], [3.58, 8.348, 23.641], [8.833, 3.059, 21.687], [0.31, 9.801, 17.001], [10.347, 3.812, 13.986], [3.04, 9.909, 14.259], [3.846, 3.489, 12.078], [8.456, 4.87, 14.803], [4.498, 1.469, 19.289], [1.751, 3.356, 18.232], [0.761, 5.706, 14.368], [2.503, 5.776, 17.305], [9.356, 0.829, 16.724], [0.573, 6.827, 19.602], [6.24, 4.632, 14.001], [1.566, 7.173, 15.744], [4.65, 3.061, 17.215], [7.615, 9.064, 16.003], [2.384, 1.712, 19.693], [3.014, 3.888, 16.264], [9.219, 7.006, 13.72], [7.204, 2.478, 18.744]]}, "structure_after_r2SCAN": {"cell_angstrom": [10.5, 10.5, 29.0], "elements": "Si O O O O O O O O O Si Si O Si O O O O O Si O O Si Si Si O O Si O O O O O Si Si Si Si O O O Si O Si O O Si O Si O O O O O O O Si Si O O Si O Si Si O O Si O O O O O Si Hf Hf O Hf Hf O O O Hf O Hf O O O O O O O O O O O Hf Hf O O O O O O O O O O O Hf O O O Hf O Hf Hf O Hf O O Hf O Hf Hf O O Hf O O Hf O O Hf Hf O Hf O O O Hf O Hf O O Hf Dy Ca O O O O O O O O Ca Dy O Ca Dy Dy Ca O", "tags": "010010000000111110100001100110100011110101010110101010110010011000011110111212122212222222211122112221121221121212111212122211122111212111121221111111111111111111", "positions_angstrom": [[1.001, 0.464, 6.298], [0.953, 9.03, 9.809], [0.733, 9.462, 5.671], [10.414, 1.648, 5.956], [3.173, 8.026, 11.221], [9.079, 9.995, 8.635], [3.467, 5.588, 7.51], [7.79, 6.24, 5.31], [2.524, 7.428, 5.684], [0.857, 7.606, 7.622], [3.625, 1.691, 6.761], [9.263, 5.832, 5.892], [8.447, 3.37, 12.159], [4.704, 8.381, 10.726], [7.453, 0.581, 12.13], [6.098, 2.698, 12.374], [7.005, 5.723, 12.149], [1.061, 4.887, 7.859], [1.651, 10.145, 12.029], [0.24, 6.236, 8.252], [2.949, 3.075, 7.248], [9.174, 3.035, 7.989], [0.988, 7.881, 6.02], [8.131, 4.89, 11.468], [2.518, 3.629, 11.076], [4.939, 6.402, 5.361], [7.831, 2.153, 5.931], [0.893, 1.129, 11.644], [0.305, 6.308, 9.835], [4.55, 7.909, 7.442], [4.824, 1.6, 10.437], [6.599, 3.22, 7.989], [0.977, 0.293, 7.903], [2.572, 4.368, 8.122], [7.466, 2.119, 11.678], [0.091, 10.266, 9.157], [0.542, 6.027, 11.398], [7.648, 9.076, 10.521], [10.41, 6.859, 5.3], [7.844, 8.838, 13.347], [3.802, 6.824, 6.476], [7.678, 2.221, 10.085], [9.294, 2.764, 6.366], [8.086, 4.732, 9.842], [5.089, 1.95, 6.094], [7.158, 9.451, 12.05], [2.972, 4.2, 9.65], [7.906, 3.385, 8.966], [1.955, 2.135, 10.892], [3.947, 0.714, 7.995], [5.586, 8.911, 11.992], [9.305, 6.053, 7.516], [10.396, 0.777, 10.4], [6.349, 5.993, 7.471], [1.458, 4.719, 11.667], [4.612, 2.052, 12.019], [7.565, 9.588, 8.965], [6.233, 4.165, 5.535], [0.835, 7.528, 11.986], [6.339, 5.727, 5.865], [6.504, 0.295, 8.74], [4.95, 0.513, 9.236], [1.686, 8.722, 11.21], [2.498, 0.951, 5.85], [7.126, 8.416, 7.946], [6.422, 2.822, 6.402], [9.533, 4.225, 5.64], [9.569, 5.574, 11.901], [5.466, 7.28, 9.774], [9.515, 7.322, 15.828], [4.396, 9.628, 9.787], [5.906, 7.376, 8.177], [1.808, 5.21, 19.021], [5.245, 3.343, 18.689], [3.273, 9.811, 19.725], [8.732, 7.031, 22.981], [5.224, 10.08, 18.771], [1.728, 8.285, 21.396], [3.478, 4.099, 19.733], [1.732, 0.311, 21.591], [3.481, 9.698, 21.88], [5.231, 8.286, 21.398], [8.659, 3.905, 19.117], [-0.016, 5.881, 23.404], [3.481, 3.074, 23.351], [8.731, 5.559, 21.595], [-0.019, 8.321, 23.353], [5.229, 3.035, 21.395], [6.977, 3.073, 23.351], [6.98, 8.324, 23.356], [3.482, 0.634, 23.405], [6.393, 0.007, 17.195], [3.173, 6.756, 19.594], [3.559, 8.059, 15.289], [3.481, 4.446, 21.88], [-0.019, 9.696, 21.883], [0.876, 9.335, 14.968], [1.443, 8.417, 17.393], [-0.018, 3.073, 23.349], [6.98, 0.634, 23.41], [1.732, 3.036, 21.395], [4.898, 8.152, 18.08], [8.673, 5.948, 18.382], [3.482, 5.884, 23.407], [7.076, 7.517, 19.589], [8.73, 8.286, 21.398], [5.233, 0.31, 21.591], [8.068, 0.711, 18.272], [6.673, 6.892, 15.897], [5.23, 5.56, 21.592], [0.065, 9.369, 19.78], [6.981, 9.696, 21.885], [1.296, 0.743, 17.532], [1.733, 7.031, 22.978], [5.37, 6.627, 19.547], [0.031, 4.357, 19.798], [4.686, 6.774, 16.378], [8.73, 0.309, 21.596], [0.236, 1.854, 12.858], [5.232, 1.781, 22.978], [8.874, 9.129, 17.776], [8.731, 1.782, 22.98], [5.23, 7.031, 22.981], [6.979, 5.885, 23.405], [0.981, 2.976, 15.349], [0.072, 2.413, 17.042], [6.969, 10.244, 19.728], [-0.018, 0.634, 23.405], [1.732, 1.783, 22.978], [9.594, 1.976, 18.86], [5.208, 5.463, 17.936], [1.864, 8.324, 19.324], [6.98, 4.447, 21.88], [4.339, 5.306, 15.063], [-0.018, 4.447, 21.879], [4.083, 1.011, 13.06], [6.777, 4.617, 19.801], [9.2, 3.931, 17.054], [9.058, 7.77, 19.329], [1.734, 5.561, 21.588], [8.389, 5.838, 16.398], [3.477, 8.325, 23.35], [8.73, 3.035, 21.396], [0.178, 9.783, 16.741], [10.236, 3.847, 13.824], [2.934, 9.982, 14.203], [3.777, 3.489, 12.062], [8.376, 4.904, 14.601], [4.396, 1.46, 18.975], [1.685, 3.329, 17.98], [0.667, 5.754, 14.081], [2.392, 5.777, 17.066], [9.254, 0.838, 16.466], [0.473, 6.81, 19.29], [6.138, 4.708, 13.909], [1.501, 7.177, 15.511], [4.617, 3.052, 16.887], [7.485, 9.081, 15.785], [2.286, 1.661, 19.427], [2.93, 3.904, 16.024], [9.171, 7.066, 13.609], [7.121, 2.494, 18.454]]}, "notes_on_the_results": {"known_limit": "Where our DFT code holds a lanthanide's 4f shell in the core, it uses pslibrary's PAW files with an added f projector. That projector was set by agreement with VASP, so a repeat in VASP isn't wholly independent. "}, "run_times": ["melt and quench of 2 cells with the learned potential PET-MAD, 64 runs (162 atoms): 2,986 to 5,353 s each on 4 vCPUs (AMD EPYC, Intel Xeon).", "r²SCAN relaxation in our DFT code, 128 runs (162 atoms): 137 to 1,012 s each on 16 vCPUs (AMD EPYC, Intel Xeon).", "HSE06 single point in our DFT code, 4 runs (162 atoms): 480 to 729 s each on 16 vCPUs (AMD EPYC)."]}